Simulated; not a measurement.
{"material": "amorphous Ge₄₉Sb₁₄Se₃₇", "family": "selector and phase-change alloys", "design": {"base": "Ge", "second": "Sb", "second_percent": 14, "third": "Se", "third_percent": 37, "fourth": null, "fourth_percent": 0}, "nominal_atomic_percent": {"Ge": 49.0, "Sb": 14.0, "Se": 37.0}, "method": "One cell of this glass, which learned potentials quenched from the melt and DFT then relaxed. One cell's values scatter about the glass's. The melts were cooled under a load, which was chosen to bring six trial glasses near their measured densities. So fast a quench leaves more disorder than a real glass has, and the composition may really crystallise or unmix. VASP then calculated the cells in r²SCAN+rVV10 at one k-point, without spin. A cell counts as relaxed if no force is over 0.15 eV/Å. A learned potential proposes how the ions follow a strain or a field, and directions in which it slides are pinned. That can leave one cell's modulus a fifth too high. The moduli are Voigt's averages, an upper bound. Neighbours are counted within 0.4 Å of the sum of their covalent radii but not across four-membered rings, and their means are over the atoms. The mean bond length averages each kind of bond's median. The formation energy is from the elements' crystals and molecules, whose runs had their own cutoff and k-meshes, with no correction. The electrons' responses are plain r²SCAN's. The spectrum is of independent electrons on a finer mesh, with the empty bands raised by HSE06's shift. Tauc's line is fitted where α is 100,000 to 400,000 per cm. The index is at 1550 nm, from that spectrum alone. The index leaves out the defects' absorption, below the Tauc gap or under 0.25 eV in r²SCAN. A nearly gapless cell's index can be a fifth from the others'.", "check_against_measurements": {"summary": "Against measurements on chalcogenide films and glasses, this method's mean error, and its root-mean-square error in a change, were: density 3% low and 4% (32 cases, and 1 with no value); Young's modulus 14% low and 20% (32 cases); index 7% high and 11% (18 cases); dielectric constant κ 4% high and 24% (8 cases, and 2 with no value); Tauc gap 22% low and 29% (27 cases). Over amorphous materials of all sorts, they were 1% high and 2% for 50 bond lengths, and 1% high and 13% for 53 coordination numbers. Between like materials the Tauc gap did no better than predicting no change. There were too few cases to judge dielectric constant κ. No formation energy or thermal conductivity was compared.", "properties": {"density": {"bar": "met", "least_change_taken_as_resolved": "10%"}, "Young's modulus": {"bar": "missed, with an error in a change of 20%, against a bar of 13% and 44% for predicting no change", "least_change_taken_as_resolved": "22%"}, "refractive index": {"bar": "missed, with an error in a change of 11%, against a bar of 3.5% and 22% for predicting no change", "least_change_taken_as_resolved": "13%"}, "mean bond length": {"bar": "missed, with an error in a change of 2.7% among films, against a bar of 2% and 22% for predicting no change", "least_change_taken_as_resolved": "4%"}, "mean coordination number": {"bar": "missed, with an error in a change of 13% (15% among films), against a bar of 10% and 69% for predicting no change", "least_change_taken_as_resolved": "17%"}}, "failed": {"Tauc gap, between like materials": "an error in a change of 29%, against a bar of 9% and 24% for predicting no change"}}, "atoms_in_the_cell": {"Ge": 49, "Sb": 14, "Se": 37}, "density_g_per_cm3": 5.16, "youngs_modulus_gpa": 40.485, "mean_coordination": 3.08, "mean_bond_length_angstrom": 2.537, "formation_energy_ev_per_atom": -0.047, "bulk_modulus_gpa": 29.593, "shear_modulus_gpa": 15.914, "failures": [], "structure_from_the_learned_potential": {"cubic_cell_side_angstrom": 13.842, "positions_angstrom": {"Ge": [[9.674, 2.511, 12.565], [2.073, 4.491, 4.9], [12.854, 5.127, 1.736], [8.843, 4.101, 10.755], [5.045, 2.568, 6.583], [2.959, 0.728, 10.788], [5.63, 5.96, 9.199], [0.049, 11.609, 2.085], [12.451, 5.841, 11.322], [12.011, 12.643, 7.411], [11.057, 9.412, 1.334], [5.625, 6.746, 11.529], [9.411, 6.353, 0.148], [10.09, 9.555, 8.906], [8.293, 2.521, 0.88], [5.354, 13.733, 0.046], [13.431, 10.517, 4.333], [7.687, 5.622, 12.369], [4.799, 11.527, 0.92], [0.21, 9.298, 8.66], [0.228, 3.877, 8.145], [1.72, 9.84, 1.333], [10.114, 0.551, 4.09], [3.24, 10.52, 4.615], [8.889, 10.652, 2.201], [9.886, 12.798, 11.966], [4.207, 3.517, 12.825], [6.285, 12.909, 11.789], [8.554, 3.795, 3.06], [12.543, 3.242, 3.29], [3.601, 1.598, 0.426], [13.049, 8.358, 12.086], [8.804, 6.213, 2.572], [13.582, 2.336, 13.654], [7.169, 4.064, 8.89], [2.807, 3.698, 7.171], [3.259, 12.755, 7.663], [12.788, 7.599, 2.2], [0.872, 0.165, 2.529], [0.359, 8.185, 4.162], [5.814, 12.806, 4.66], [6.834, 3.68, 5.009], [8.995, 1.772, 7.62], [2.215, 5.985, 10.587], [1.085, 6.577, 5.873], [3.253, 4.716, 2.599], [11.455, 10.801, 5.848], [3.349, 5.827, 8.349], [6.86, 10.063, 0.732]], "Sb": [[6.667, 7.614, 3.385], [8.812, 11.051, 5.183], [1.451, 0.187, 13.662], [11.356, 4.575, 13.439], [6.792, 8.27, 8.417], [7.448, 10.506, 11.951], [8.287, 11.375, 8.17], [5.202, 9.259, 10.702], [3.475, 6.084, 12.966], [2.857, 8.324, 3.201], [8.856, 8.163, 5.678], [10.811, 5.096, 9.234], [13.659, 13.151, 9.536], [7.281, 0.261, 1.829]], "Se": [[8.35, 4.516, 6.799], [2.796, 7.799, 7.073], [1.481, 11.215, 9.629], [8.912, 7.701, 9.859], [13.274, 6.082, 7.505], [5.961, 7.85, 0.88], [11.405, 0.936, 12.138], [4.633, 12.847, 10.018], [10.436, 3.128, 4.482], [0.483, 4.321, 10.768], [9.292, 12.713, 0.852], [1.347, 11.485, 5.736], [5.4, 5.648, 4.533], [0.668, 7.835, 0.406], [10.18, 8.443, 13.133], [4.079, 2.35, 2.624], [0.244, 2.922, 5.071], [5.131, 10.741, 6.036], [1.712, 0.864, 8.5], [12.34, 11.168, 0.293], [11.953, 2.782, 8.603], [1.102, 4.22, 0.986], [3.711, 12.301, 2.969], [10.562, 6.935, 4.014], [12.19, 0.065, 5.406], [12.439, 1.297, 1.866], [1.373, 8.253, 10.695], [8.179, 0.627, 5.639], [4.159, 2.944, 10.555], [6.466, 1.791, 8.449], [3.156, 10.476, 13.376], [10.05, 13.226, 8.715], [4.084, 0.513, 5.727], [11.183, 8.543, 6.968], [11.994, 10.198, 10.133], [8.075, 0.536, 11.281], [6.513, 4.035, 0.059]]}}, "structure_relaxed_by_dft": {"cubic_cell_side_angstrom": 13.811, "positions_angstrom": {"Ge": [[9.724, 2.59, 12.515], [2.191, 4.42, 4.916], [12.764, 5.17, 1.787], [8.825, 4.099, 10.685], [5.095, 2.455, 6.48], [3.099, 0.707, 10.577], [5.631, 5.897, 9.345], [0.075, 11.64, 2.179], [12.446, 5.922, 11.317], [11.925, 12.588, 7.408], [10.943, 9.41, 1.45], [5.597, 6.911, 11.736], [9.352, 6.378, 0.135], [10.147, 9.513, 8.825], [8.224, 2.489, 0.748], [5.237, 13.625, 13.779], [13.461, 10.486, 4.398], [7.681, 5.658, 12.267], [4.754, 11.406, 0.875], [0.146, 9.462, 8.745], [0.272, 3.792, 8.241], [1.668, 9.844, 1.321], [10.188, 0.422, 4.073], [3.326, 10.509, 4.531], [8.646, 10.512, 2.234], [9.692, 12.77, 12.087], [4.211, 3.543, 12.754], [6.17, 12.845, 11.649], [8.532, 3.775, 2.929], [12.494, 3.298, 3.34], [3.61, 1.633, 0.374], [12.998, 8.391, 12.071], [8.711, 6.225, 2.55], [13.519, 2.521, 13.67], [7.19, 4.084, 8.761], [2.873, 3.519, 7.213], [2.92, 12.203, 8.04], [12.661, 7.629, 2.303], [0.877, 0.297, 2.509], [0.399, 8.14, 4.186], [5.806, 12.849, 4.538], [6.822, 3.523, 4.883], [9.073, 1.706, 7.406], [2.268, 6.005, 10.491], [1.183, 6.499, 5.864], [3.547, 4.768, 2.738], [11.469, 10.642, 5.908], [3.442, 5.739, 8.27], [6.893, 9.971, 0.455]], "Sb": [[6.626, 7.604, 3.566], [8.821, 10.828, 5.232], [1.38, 0.363, 13.59], [11.346, 4.61, 13.376], [6.751, 8.127, 8.363], [7.449, 10.489, 11.566], [8.217, 11.283, 8.195], [5.109, 9.268, 10.507], [3.365, 6.063, 12.958], [2.883, 8.285, 3.138], [8.632, 7.915, 5.729], [10.826, 5.146, 9.245], [13.493, 13.348, 9.535], [7.128, 0.294, 1.778]], "Se": [[8.319, 4.538, 6.641], [2.893, 7.756, 7.056], [1.356, 11.403, 9.97], [8.911, 7.704, 9.846], [13.359, 6.009, 7.511], [5.953, 7.821, 0.492], [11.312, 0.856, 12.249], [4.916, 13.059, 9.59], [10.359, 3.038, 4.423], [0.505, 4.376, 10.81], [9.225, 12.662, 1.067], [1.442, 11.526, 5.692], [5.345, 5.543, 4.603], [0.553, 7.851, 0.443], [10.187, 8.475, 13.146], [4.102, 2.268, 2.645], [0.307, 2.906, 5.026], [5.343, 10.599, 5.76], [1.775, 0.696, 8.285], [12.236, 11.192, 0.467], [11.923, 2.801, 8.761], [1.052, 4.276, 1.069], [3.613, 12.299, 2.86], [10.475, 6.863, 4.071], [12.164, 0.33, 5.633], [12.37, 1.388, 1.858], [1.383, 8.252, 10.68], [8.125, 0.516, 5.512], [4.178, 3.037, 10.446], [6.616, 1.8, 8.366], [3.023, 10.477, 13.27], [9.958, 13.167, 8.755], [4.147, 0.365, 5.822], [11.483, 8.532, 7.068], [11.903, 10.338, 10.189], [7.968, 0.581, 11.354], [6.48, 4.087, 0.03]]}}, "run_times": ["melt and quench on a learned NEP in LAMMPS, and an anneal on PET-MAD-S 1.6, 6 runs (100 atoms): 1,129 to 1,670 s each on 4 vCPUs (AMD EPYC).", "r²SCAN+rVV10 relaxation in VASP, 6 runs (100 atoms): 551 to 2,717 s each on 16 vCPUs (AMD EPYC, Intel Xeon).", "r²SCAN response to a field in VASP, with no result: 4,942 s on 16 vCPUs (AMD EPYC).", "r²SCAN+rVV10 elastic constants in VASP, 6 runs (100 atoms): 595 to 1,759 s each on 16 vCPUs (AMD EPYC, Intel Xeon).", "HSE06 levels in VASP, 4 runs (100 atoms): 100 to 194 s each on 16 vCPUs (AMD EPYC, Intel Xeon).", "r²SCAN optical spectrum in VASP, 4 runs (100 atoms): 508 to 972 s each on 16 vCPUs (AMD EPYC).", "r²SCAN response to a field in VASP, 3 runs (100 atoms): 2,919 to 6,826 s each on 16 vCPUs (AMD EPYC).", "r²SCAN+rVV10 force constants in VASP, 2 runs (100 atoms): 541 to 619 s each on 16 vCPUs (AMD EPYC)."]}